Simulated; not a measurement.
{"formula": "ScMgPt2Ga4", "space_group": "Amm2", "property": "surface energy and work function", "of": {"face": "(1 0 0)", "terminations": ["half a plane of Ga, with MgPt at 1.37 Å beneath it as cut", "half a plane of Ga, with Ga at 0.67 Å and ScPt at 2.05 Å beneath it as cut"]}, "method": {"name": "r²SCAN on a slab", "program": "dft", "known_error": "In our r²SCAN tests, work functions were 0.2 eV too low on average and up to 0.7 (37 faces of 16 crystals), and five elements' mean surface energies within 21% of measurement; compounds' are untested."}, "notes": ["The surface stress is rough: in our test on one face of a metal, it went from 0.8 to 1.9 N/m with the mesh and the thickness.", "The cut leaves half of one plane on each side, and a face that ends in a whole plane can have very different values.", "The cut breaks 17.7 Mg–Ga (2.95 to 3.20 Å), 12.6 Pt–Ga (2.55 to 2.58 Å), 5.0 Ga–Ga (2.63 to 2.74 Å) and 5.0 Sc–Ga (2.96 Å) bonds per nm², for the two new faces together.", "The slab's two sides differ, so its energy and stress are their means, and any pair of numbers is in the order of the terminations.", "The slab is bare and stoichiometric. A learned potential (PET-OMat) chose its cut and starting positions, from which r²SCAN relaxed it, with its middle held. A reconstruction may have been missed, and no other thickness was tried.", "The values leave out spin–orbit coupling."], "values": {"mean_surface_energy_J_per_m2": 1.45, "work_function_eV": [4.32, 4.38], "mean_tensile_surface_stress_averaged_over_directions_N_per_m": 1.2, "outer_atoms_move_out_from_slab_middle_A": [{"Ga": -0.16}, {"Ga": -0.13}]}, "structure": {"cell": {"a": 6.84, "b": 4.135, "c": 9.582}, "sites": [["Sc", "2a", 0, 0, 0], ["Mg", "2b", 0.5, 0, 0.1566], ["Pt", "2a", 0, 0, 0.2863], ["Pt", "2b", 0.5, 0, 0.8711], ["Ga", "4c", 0.2012, 0, 0.71], ["Ga", "4c", 0.2997, 0, 0.445]], "relaxed_in": "r²SCAN", "starting_structure": "a calculated one from the Open Quantum Materials Database", "slab": {"atoms": 32, "thickness_A": 13.7, "surface_cell": {"a": 5.22, "b": 7.84, "gamma": 75.7}}}, "ground_state": {"method": "r²SCAN", "program": "dft", "energy_above_hull_meV_per_atom": 12, "magnetic_order": "none"}, "notes_on_the_results": {"notes": ["Another cut of this face gives 1.32 J/m², as the mean of its two sides.", "Another cut of this face gives 1.46 J/m²."]}, "run_times": {"this_property": ["The learned potential PET-OMat, first guess at the structure, which DFT may not use (8 atoms): 10 s on 4 vCPUs (Intel Xeon).", "The learned potential PET-OMat, screening and relaxations of candidate slabs, 4 runs (at most 112 atoms): from 38 s (1 face) to 4.6 min (13 faces) on 16 vCPUs, summing to 6.9 min.", "r²SCAN relaxation in a fixed cell, 6 runs (cell with vacuum): from 24 s (16 atoms, 81 k-points, 5 steps) to 3.1 min (48 atoms, 25 k-points, 6 steps) on 16 vCPUs, summing to 8.0 min.", "r²SCAN single point, 11 runs: from 13 s (8 atoms, 1,960 k-points) to 1.7 min (32 atoms, 77 k-points, cell with vacuum) on 16 vCPUs, summing to 9.7 min.", "Together these used 6.6 vCPU-hours.", "These runs were for 6 cuts of its faces together."]}}